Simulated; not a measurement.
{"formula": "CsCeMnSe3", "space_group": "Cmcm", "property": "effective masses", "method": {"name": "r²SCAN+rVV10 without spin–orbit coupling or phonons, as the bare bands' conductivity masses, averaged over each edge's carriers at 300 K", "program": "The DFT code and BoltzTraP2 26.3.1"}, "notes": ["A carrier's mass is the harmonic mean over directions.", "The distance to the next band is the least at one k-point, among the states within 0.1 eV of the edge.", "The masses are averaged over magnetic domains.", "The moments are held in their order, which a real crystal may have lost at 300 K. Another order, even of nearly the same energy, can halve or double a heavy mass.", "Values are capped at 50 mₑ. A heavier mass is only rough, and the interpolation's noise can make it far too light.", "The remaining notes are on the crystal's structure and ground state.", "r²SCAN leaves the 4f electron of trivalent Ce at the Fermi level, which can make an insulator a metal. A partly filled 4f shell has several states in r²SCAN, and a calculation can end in one that is up to 0.1 eV per atom above the lowest.", "r²SCAN+rVV10 can choose the wrong magnetic order, or give one to a crystal that really has none."], "caution": "Some of these results are doubtful; see the notes after them.", "values": {"electron_mass_mₑ": 7.8, "electron_masses_by_direction_mₑ": {"along c": 2.8, "along b": "over 50", "along a": "over 50"}, "electron_density_of_states_mass_mₑ": 7.8, "effective_density_of_conduction_states_at_300_K_per_cm3": 5.5e+20, "distance_to_the_next_conduction_band_of_its_spin_eV": 0.01, "hole_mass_mₑ": "over 50", "hole_masses_by_direction_mₑ": {"along c": "over 50", "along a": "over 50", "along b": "over 50"}, "hole_density_of_states_mass_mₑ": 27, "effective_density_of_valence_states_at_300_K_per_cm3": 3.5e+21, "distance_to_the_next_valence_band_of_its_spin_eV": 0.0}, "structure": {"cell": {"a": 4.327, "b": 15.618, "c": 11.451}, "sites": [["Cs", "4c", 0, 0.2604, 0.25], ["Ce", "4a", 0, 0, 0], ["Mn", "4c", 0, 0.5396, 0.25], ["Se", "4c", 0, 0.9478, 0.25], ["Se", "8f", 0, 0.3778, 0.5639]], "relaxed_in": "r²SCAN+rVV10", "starting_structure": "a calculated one from the Open Quantum Materials Database"}, "ground_state": {"method": "r²SCAN+rVV10", "program": "dft", "energy_above_hull_meV_per_atom": 6, "magnetic_order": "antiferromagnetic"}, "notes_on_the_results": {"notes": ["Electrons: 2.83 mₑ along c, 61 along b and 79 along a, with a harmonic mean of 7.84. Their density-of-states mass, with all bands and valleys, is 7.83 mₑ. At the edge's own wavevector, the next band of its spin lies 0.13 eV higher. Among the states within 0.1 eV of the edge, that vertical distance falls to about 0.01 eV.", "Holes: 280 mₑ along c, 970 along a and 1500 along b, with a harmonic mean of 570. Their density-of-states mass, with all bands and valleys, is 26.7 mₑ. At the edge's own wavevector, the next band of its spin lies 0.02 eV lower. Among the states within 0.1 eV of the edge, that vertical distance falls to zero.", "HSE06 puts a band edge in another valley, so the masses may differ from these.", "The gap of these bands, 0.85 eV, is well under HSE06's, 2.96, but HSE06 can overstate the gaps of such compounds, so either may be the nearer.", "The conduction band may be cerium's 4f, which r²SCAN misplaces.", "The magnetic cell is twice as large as the crystal's primitive cell. That folds the bands, so the next band can be the same one, brought from another wavevector.", "A check of the slopes at some points suggests that the interpolation makes the holes about 10% too heavy.", "The remaining notes are on the crystal's structure and ground state.", "Beside the open 4f shell of trivalent Ce, the gap in r²SCAN+rVV10 usually opens at the 4f levels, and one of this size was typically a third of HSE06's in our tests."], "on_the_method": {"known_error": "We have no test on magnets or on bands as narrow as its electrons' and holes', whose masses depend strongly on the functional, and whose real carriers often hop as small polarons."}}, "run_times": {"this_property": ["r²SCAN+rVV10 single point with band energies, 7 runs (24 atoms, 72 k-points, spin-polarised): from 2.1 min (bands at 1 k-point) to 28 min (bands at 320 k-points) on 16 vCPUs (Intel Xeon), summing to 77 min.", "BoltzTraP2, band interpolation and Boltzmann transport (24 atoms, 24 bands, 462 irreducible k-points): 14 s on 4 vCPUs (Intel Xeon).", "Together these used 21 vCPU-hours."]}}